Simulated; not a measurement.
{"material": "amorphous SiO₂/largely crystalline HfO₂ with an oxide layer of 50% Ga and 50% In, at 10.9×10¹⁴ cations/cm²", "family": "thinner and thicker dipole layers between amorphous silica and largely crystalline hafnia", "design": {"dopant": "In", "codopant": "Ga", "share": 50, "cations": 12}, "added_cations_1e14_per_cm2": {"Ga": 5.44, "In": 5.44}, "method": "Learned potentials made this structure. NEP89 quenched the two films, and PET-MAD relaxed them, and then, with every mass set to 25 u, melted the middle of the stack at 5000 K, held it at 3200 K for 4.5 ps, cooled it to 1400 K in 9 ps and then to 100 K, and relaxed it. r²SCAN at 500 eV (PAW, Γ point, dipole correction) then relaxed it for up to 12 steps, towards 0.12 eV/Å. Atoms tagged 0 stayed where the potentials put them, and those tagged 2 moved as one body. The undoped stacks' and crystalline oxides' values were calculated beforehand in the DFT code, with the same PAW files. A threshold shift is the vacuum step of a blank, which is the same stack with a layer of HfO₂, less this stack's. The blank's layer has as many cations as this one. What HSE06 adds to the blank is taken from a blank with eight. No cell was tested for whether bonds still join the silica to the hafnia.", "check_against_measurements": "At this dose the method failed its check. With La, Al and Y, mean shifts from the blank were 0.37 V off, where predicting no shift gives 0.29, though the three came out in the measured order. From the stack with no layer, which wasn't the check's zero, they were 0.20 V off. The measured values were interpolated or scaled from other doses, and the other elements and quantities are unchecked at this one. No measured shift was compared for Ga. No measured shift was compared for In.", "limits": "There is no silicon channel, gate metal or fixed charge, and the layer was put at the interface by hand. The potentials have no explicit long-range electrostatics. PET-MAD's energies favour large dipoles more than r²SCAN's do, so it probably exaggerates differences between layers. The slab's free faces can set its gap. The melt's height is fixed by an assumed volume for each oxide, which the added thickness mostly repeats.", "note": "This is one small glass. Its step scatters from glass to glass by 0.6 to 1.2 V, depending on the layer, so only the mean of many is a prediction. A state's shares are as the DFT code divides it among the atoms, and another division would give other shares.", "zero_of_the_shifts": "The blank only adds HfO₂ to HfO₂, which should shift nothing, yet its vacuum step lies 0.41 ± 0.05 V from that of the stack with no layer, for an unknown cause. So the zero of these shifts is unsure by about that much, and those from the blank were mostly more negative than the measured ones. This layer's mean shift is negative from the blank and positive from the stack with no layer, so the calculation doesn't show which way it moves a threshold.", "threshold_shift_of_all_cells_V": {"mean": -0.045, "standard_error": 0.074, "cells": 126, "mean_from_the_stack_with_no_layer": 0.359}, "r2SCAN": {"vacuum_step_hafnia_less_silica_eV": -1.561, "slab_gap_eV": 2.45, "highest_filled_state_shares": {"Si": 0.0, "O": 0.94, "Hf": 0.05, "Ga": 0.0, "In": 0.0}, "lowest_empty_state_shares": {"Si": 0.02, "O": 0.54, "Hf": 0.03, "Ga": 0.04, "In": 0.36}, "threshold_shift_V": -1.0, "largest_force_left_eV_per_angstrom": 0.082, "dopants": {"Ga": {"effective_coordination_number": 4.12, "oxygen_bond_angstrom": 1.863, "share_of_its_oxygens_on_Si": 0.2, "share_of_its_oxygens_on_Hf": 0.65}, "In": {"effective_coordination_number": 4.7, "oxygen_bond_angstrom": 2.136, "share_of_its_oxygens_on_Si": 0.29, "share_of_its_oxygens_on_Hf": 0.58}}, "Si_O_Si_bridges": 43, "oxygens_on_one_Si": 10, "O_O_bonds": 0}, "structure_from_the_learned_potentials": {"cell_angstrom": [10.5, 10.5, 30.0], "elements": "Si O O O O O Si Si Si O O Si O O O O Si O Si O O Si Si O O O Si O O Si O O Si Si O Si O Si O O Si Si Si O O O O O Si O O O O O O O O O Si O O O Si O Si O Si O O O Si O Hf Hf Hf O O O O O O O O O O O O Hf Hf Hf O O Hf Hf Hf O Hf Hf O Hf Hf O O O O O Hf O O O Hf Hf O Hf O O O Hf O Hf O O O O O O O O Hf O O O O O O Hf Hf Hf O Hf O O O O O Ga Ga O O O In Ga O O O O Ga O O In O O In O In O Ga In O Ga O O O In", "tags": "111000101110100101011000000101000111100011001001010100101011011010010101222211222112211111121122212121211122111121112212211112222212212122211122111111111111111111111111111111", "positions_angstrom": [[9.641, 5.957, 11.021], [9.158, 4.943, 9.85], [4.466, 10.166, 10.119], [1.648, 9.165, 5.705], [3.771, 7.743, 5.327], [7.476, 1.032, 5.968], [4.294, 2.16, 12.9], [8.667, 5.42, 8.381], [5.613, 4.446, 14.184], [0.608, 0.626, 12.964], [5.89, 4.179, 10.908], [5.131, 8.196, 6.114], [4.414, 2.487, 16.405], [7.151, 5.95, 8.261], [3.136, 3.356, 7.27], [6.015, 6.811, 10.872], [9.757, 3.975, 6.359], [10.014, 1.771, 18.372], [4.71, 3.02, 7.242], [4.146, 2.37, 11.3], [1.99, 4.274, 9.491], [0.182, 9.459, 6.321], [2.316, 7.725, 6.023], [6.136, 0.165, 7.99], [9.752, 8.157, 5.984], [8.655, 4.036, 7.547], [6.038, 0.501, 6.431], [1.96, 9.662, 11.075], [9.465, 2.635, 5.554], [1.996, 4.882, 11.018], [4.958, 1.707, 6.304], [1.26, 6.576, 5.604], [10.224, 6.617, 6.169], [3.497, 9.126, 10.942], [4.351, 3.588, 13.677], [5.434, 2.69, 10.347], [9.184, 8.414, 14.485], [5.891, 5.716, 7.272], [1.317, 1.88, 8.572], [0.708, 3.971, 7.076], [5.989, 10.475, 9.613], [5.178, 5.545, 11.487], [0.189, 0.71, 8.731], [9.818, 6.382, 7.74], [7.463, 8.221, 12.608], [0.458, 9.828, 7.897], [9.933, 0.17, 5.605], [6.426, 1.382, 10.361], [9.016, 1.282, 6.322], [1.645, 3.837, 12.17], [6.062, 6.858, 6.098], [10.41, 0.5, 10.297], [9.345, 1.273, 7.942], [4.539, 5.926, 8.164], [3.518, 7.794, 9.969], [2.402, 7.455, 7.634], [8.714, 7.274, 10.548], [9.585, 5.311, 5.431], [0.546, 10.27, 11.605], [3.563, 5.462, 11.288], [4.741, 8.423, 7.685], [4.017, 8.882, 12.468], [8.776, 9.205, 13.123], [5.104, 2.772, 8.787], [7.257, 7.855, 10.943], [5.697, 9.625, 5.608], [1.774, 3.389, 8.141], [0.786, 6.043, 11.009], [5.662, 4.224, 6.673], [7.192, 10.234, 17.424], [3.788, 7.325, 8.44], [6.931, 9.227, 10.157], [4.39, 4.444, 24.233], [7.89, 9.696, 24.251], [6.14, 1.78, 23.136], [7.89, 0.664, 22.859], [8.969, 4.303, 19.913], [5.522, 1.168, 13.148], [6.142, 8.402, 24.62], [4.391, 3.191, 22.648], [7.894, 8.446, 22.666], [6.971, 3.719, 13.748], [2.986, 9.474, 19.891], [6.138, 5.591, 24.666], [6.137, 0.345, 24.672], [5.864, 7.613, 16.052], [4.682, 7.956, 18.155], [2.771, 2.888, 17.355], [4.351, 7.833, 20.233], [0.924, 8.106, 20.475], [6.31, 7.326, 20.961], [4.39, 0.664, 22.851], [5.112, 6.045, 17.428], [9.645, 2.209, 16.073], [4.39, 9.698, 24.248], [0.89, 0.665, 22.852], [0.89, 4.445, 24.238], [7.789, 2.634, 20.375], [4.393, 8.444, 22.664], [6.052, 1.62, 17.171], [7.889, 4.444, 24.236], [10.244, 5.792, 17.764], [2.64, 0.348, 24.669], [5.825, 1.942, 20.986], [6.971, 2.57, 18.551], [2.64, 7.146, 21.115], [2.642, 7.034, 23.145], [9.637, 3.152, 24.612], [7.136, 5.945, 18.007], [5.569, 5.069, 15.657], [4.768, 3.977, 20.616], [0.811, 1.355, 20.066], [9.643, 8.404, 24.622], [7.37, 9.307, 20.768], [8.24, 8.481, 19.235], [2.224, 1.142, 18.42], [7.891, 5.919, 22.853], [9.64, 1.782, 23.14], [4.172, 2.81, 19.111], [9.642, 7.035, 23.146], [2.642, 5.593, 24.666], [2.619, 1.604, 21.004], [0.22, 9.979, 20.046], [7.425, 1.893, 15.695], [9.769, 3.089, 14.237], [2.642, 3.152, 24.604], [0.886, 3.192, 22.654], [9.641, 0.347, 24.673], [2.64, 1.781, 23.135], [7.89, 3.192, 22.651], [1.247, 2.536, 15.936], [9.64, 5.592, 24.666], [0.892, 5.917, 22.852], [9.706, 2.012, 21.054], [0.891, 8.443, 22.664], [9.051, 10.192, 18.267], [0.89, 9.699, 24.247], [6.141, 7.035, 23.145], [6.139, 3.15, 24.605], [4.175, 0.77, 19.901], [5.495, 10.228, 15.357], [6.604, 4.437, 20.673], [4.392, 5.917, 22.848], [2.64, 8.405, 24.618], [8.38, 5.81, 15.105], [8.585, 5.579, 16.906], [10.059, 3.902, 18.548], [9.078, 5.539, 12.457], [9.488, 0.275, 16.191], [8.029, 0.482, 19.954], [3.765, 10.008, 14.174], [8.638, 4.435, 13.788], [5.56, 5.797, 13.14], [0.228, 9.113, 17.597], [3.153, 5.102, 17.185], [1.391, 3.927, 18.768], [6.808, 0.806, 14.358], [1.848, 7.395, 18.755], [4.536, 5.742, 19.515], [2.341, 9.506, 17.847], [9.963, 9.102, 12.04], [8.17, 0.14, 13.392], [7.928, 6.133, 20.059], [9.76, 7.099, 20.962], [6.95, 7.135, 14.407], [4.677, 0.178, 17.964], [5.691, 9.221, 17.042], [0.244, 9.286, 15.518], [8.939, 3.77, 17.034], [1.625, 5.739, 18.068], [3.035, 1.398, 13.586], [2.339, 9.394, 15.669], [5.462, 9.696, 20.425], [1.218, 2.5, 13.618]]}, "structure_after_r2SCAN": {"cell_angstrom": [10.5, 10.5, 30.0], "elements": "Si O O O O O Si Si Si O O Si O O O O Si O Si O O Si Si O O O Si O O Si O O Si Si O Si O Si O O Si Si Si O O O O O Si O O O O O O O O O Si O O O Si O Si O Si O O O Si O Hf Hf Hf O O O O O O O O O O O O Hf Hf Hf O O Hf Hf Hf O Hf Hf O Hf Hf O O O O O Hf O O O Hf Hf O Hf O O O Hf O Hf O O O O O O O O Hf O O O O O O Hf Hf Hf O Hf O O O O O Ga Ga O O O In Ga O O O O Ga O O In O O In O In O Ga In O Ga O O O In", "tags": "111000101110100101011000000101000111100011001001010100101011011010010101222211222112211111121122212121211122111121112212211112222212212122211122111111111111111111111111111111", "positions_angstrom": [[9.678, 5.924, 10.955], [9.213, 4.874, 9.814], [4.528, 10.116, 10.101], [1.648, 9.165, 5.705], [3.771, 7.743, 5.327], [7.476, 1.032, 5.968], [4.379, 2.034, 12.782], [8.667, 5.42, 8.381], [5.792, 4.266, 14.009], [0.692, 0.309, 13.019], [5.953, 4.126, 10.86], [5.131, 8.196, 6.114], [4.519, 2.076, 16.065], [7.151, 5.95, 8.261], [3.136, 3.356, 7.27], [6.015, 6.75, 10.768], [9.757, 3.975, 6.359], [10.18, 1.467, 18.085], [4.71, 3.02, 7.242], [4.191, 2.3, 11.202], [2.01, 4.281, 9.469], [0.182, 9.459, 6.321], [2.316, 7.725, 6.023], [6.136, 0.165, 7.99], [9.752, 8.157, 5.984], [8.655, 4.036, 7.547], [6.038, 0.501, 6.431], [2.05, 9.642, 10.988], [9.465, 2.635, 5.554], [2.038, 4.837, 11.005], [4.958, 1.707, 6.304], [1.26, 6.576, 5.604], [10.224, 6.617, 6.169], [3.568, 9.065, 10.902], [4.485, 3.452, 13.549], [5.504, 2.646, 10.308], [9.237, 8.285, 14.244], [5.891, 5.716, 7.272], [1.317, 1.88, 8.572], [0.708, 3.971, 7.076], [6.036, 10.439, 9.589], [5.226, 5.48, 11.436], [0.189, 0.71, 8.731], [9.818, 6.382, 7.74], [7.502, 8.147, 12.418], [0.458, 9.828, 7.897], [9.933, 0.17, 5.605], [6.5, 1.345, 10.318], [9.016, 1.282, 6.322], [1.671, 3.755, 12.117], [6.062, 6.858, 6.098], [10.469, 0.499, 10.318], [9.345, 1.273, 7.942], [4.539, 5.926, 8.164], [3.529, 7.731, 9.965], [2.402, 7.455, 7.634], [8.728, 7.195, 10.385], [9.585, 5.311, 5.431], [0.62, 10.133, 11.536], [3.606, 5.397, 11.282], [4.741, 8.423, 7.685], [4.093, 8.739, 12.385], [8.846, 9.073, 12.876], [5.104, 2.772, 8.787], [7.268, 7.772, 10.786], [5.697, 9.625, 5.608], [1.774, 3.389, 8.141], [0.82, 5.996, 11.024], [5.662, 4.224, 6.673], [7.364, 9.93, 17.142], [3.788, 7.325, 8.44], [6.98, 9.162, 10.026], [4.527, 4.06, 23.885], [8.027, 9.312, 23.903], [6.277, 1.395, 22.788], [8.027, 0.28, 22.511], [9.127, 3.931, 19.68], [5.587, 1.01, 12.988], [6.279, 8.018, 24.273], [4.528, 2.807, 22.3], [8.031, 8.062, 22.318], [7.118, 3.54, 13.484], [3.14, 9.139, 19.605], [6.275, 5.207, 24.318], [6.274, -0.039, 24.324], [6.054, 7.311, 15.806], [4.84, 7.645, 17.888], [2.936, 2.567, 17.062], [4.48, 7.493, 19.939], [1.051, 7.74, 20.144], [6.448, 6.957, 20.638], [4.527, 0.279, 22.503], [5.3, 5.747, 17.19], [9.733, 1.973, 15.831], [4.526, 9.314, 23.9], [1.027, 0.281, 22.504], [1.027, 4.061, 23.891], [7.942, 2.246, 20.042], [4.529, 8.059, 22.317], [6.187, 1.288, 16.872], [8.025, 4.06, 23.889], [10.441, 5.495, 17.598], [2.777, -0.036, 24.321], [5.967, 1.557, 20.651], [7.146, 2.233, 18.226], [2.754, 6.769, 20.775], [2.779, 6.65, 22.798], [9.774, 2.768, 24.264], [7.291, 5.639, 17.814], [5.807, 4.707, 15.535], [4.884, 3.62, 20.292], [0.974, 1.015, 19.741], [9.78, 8.02, 24.274], [7.538, 8.946, 20.42], [8.426, 8.151, 18.891], [2.386, 0.799, 18.102], [8.028, 5.535, 22.505], [9.776, 1.398, 22.792], [4.358, 2.458, 18.761], [9.778, 6.651, 22.799], [2.779, 5.208, 24.318], [2.784, 1.28, 20.672], [0.395, 9.618, 19.667], [7.572, 1.695, 15.431], [9.87, 2.882, 14.0], [2.778, 2.768, 24.256], [1.022, 2.808, 22.307], [9.778, -0.037, 24.325], [2.777, 1.397, 22.787], [8.026, 2.808, 22.303], [1.358, 2.293, 15.693], [9.777, 5.208, 24.319], [1.029, 5.533, 22.504], [9.859, 1.619, 20.729], [1.027, 8.058, 22.317], [9.231, 9.852, 17.942], [1.027, 9.315, 23.899], [6.278, 6.65, 22.797], [6.276, 2.766, 24.258], [4.345, 0.407, 19.596], [5.748, 9.985, 15.112], [6.719, 4.046, 20.362], [4.528, 5.533, 22.5], [2.777, 8.02, 24.271], [8.59, 5.581, 14.965], [8.77, 5.324, 16.75], [10.259, 3.613, 18.327], [9.051, 5.566, 12.388], [9.602, 0.039, 15.901], [8.198, 0.124, 19.646], [3.959, 9.895, 14.049], [8.776, 4.26, 13.602], [5.694, 5.676, 13.06], [0.366, 8.789, 17.163], [3.33, 4.767, 16.881], [1.592, 3.609, 18.512], [6.968, 0.638, 14.078], [2.028, 7.103, 18.417], [4.659, 5.396, 19.225], [2.439, 9.162, 17.557], [10.061, 8.915, 11.828], [8.311, 0.047, 13.054], [8.054, 5.729, 19.841], [9.889, 6.731, 20.634], [7.279, 6.981, 14.219], [4.853, -0.164, 17.678], [5.874, 8.901, 16.788], [0.44, 9.217, 15.097], [9.104, 3.517, 16.838], [1.833, 5.414, 17.778], [3.122, 1.24, 13.408], [2.512, 9.208, 15.403], [5.632, 9.335, 20.104], [1.328, 2.304, 13.479]]}, "run_times": ["melt and quench of 2 cells with the learned potential PET-MAD, 64 runs (174 atoms): 2,272 to 5,808 s each on 4 vCPUs (AMD EPYC, Intel Xeon).", "r²SCAN relaxation, 127 runs (174 atoms): 98 to 1,355 s each on 16 vCPUs (AMD EPYC, Intel Xeon).", "HSE06 single point, 4 runs (174 atoms): 565 to 763 s each on 16 vCPUs (AMD EPYC)."]}